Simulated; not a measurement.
{"formula": "Y3SnSe2", "space_group": "Immm", "property": "electric field gradients and quadrupole couplings", "method": {"name": "r²SCAN+rVV10", "program": "dft", "known_error": "In our tests on 74 crystals, 83 quadrupole couplings of various elements lay typically 10% from the measured ones, and within 25% four times in five, though small ones can be far off."}, "notes": ["The gradients are for atoms at rest. Vzz is the tensor's principal value of largest size. A site's number counts its element's sites in the structure's order.", "Spin–orbit coupling is left out, which can move the gradients at and beside Sn. In our tests it moved some heavy elements' by next to nothing, and Bi's in Bi₂Se₃ by over half."], "caution": "Some of these results are doubtful; see the notes after them.", "structure": {"cell": {"a": 4.195, "b": 5.914, "c": 12.518}, "sites": [["Y", "2a", 0, 0, 0], ["Y", "4i", 0, 0, 0.33], ["Sn", "2d", 0.5, 0, 0.5], ["Se", "4j", 0.5, 0, 0.1659]], "relaxed_in": "r²SCAN+rVV10", "starting_structure": "a calculated one from the Alexandria database"}, "values": {"sites": {"Y1": {"Vzz_1e21_V_per_m2": -8.56, "asymmetry": 0.06}, "Y2": {"Vzz_1e21_V_per_m2": 4.58, "asymmetry": 0.22}, "Sn": {"Vzz_1e21_V_per_m2": 1.79, "asymmetry": 0.36}, "Se": {"Vzz_1e21_V_per_m2": 1.34, "asymmetry": 0.82, "Vzz_axis": "along a"}}}, "ground_state": {"method": "r²SCAN+rVV10", "program": "dft", "energy_above_hull_meV_per_atom": 0, "magnetic_order": "none"}, "notes_on_the_results": {"notes": ["By Löwdin's projections, Se's p orbital along the axis of Vzz holds 1.57 electrons, and the two across it 1.57 each on average. These counts move charge from anions to cations, so they compare only between sites with like neighbours, and to about 0.03 electron. In our tests an imbalance of under 0.2 electron followed the gradient poorly.", "At Y1, Y2 and Sn, a coarser mesh of k-points may change the gradient by up to a quarter, or by 0.04 × 10²¹ V/m² where it is small.", "Where the asymmetry is near 1, Vzz's sign and axis say little."]}, "run_times": {"this_property": ["r²SCAN+rVV10 single point with electric field gradients, 2 runs (6 atoms): 12 s (1,125 k-points) and 17 s (2,560 k-points) on 16 vCPUs (AMD EPYC).", "r²SCAN+rVV10 single point (6 atoms, 560 k-points): 28 s on 4 vCPUs (AMD EPYC).", "Together these used 9.6 vCPU-minutes."]}}